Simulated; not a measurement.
{"formula": "RbNaPuBr6", "space_group": "P-31c", "property": "magnetic ordering temperature, exchange couplings and magnons", "method": {"name": "r²SCAN+U (U = 1 eV on Pu) fit to collinear orders' energies, with a classical Monte Carlo", "program": "The DFT code and UppASD 6.0.2", "known_error": "Our tests had too few crystals with such spins to give its error."}, "notes": ["These values belong to the calculated collinear order, which may well not be the real one, and another order would have others.", "The couplings are from the energies of collinear orders, with the relaxed crystal held. 9 runs were made, in cells of up to 36 atoms. The k-meshes have 9 to 18 points. The order's distortion, which is averaged out of the structure, is left out of these runs too. It lowers the calculated order, so the model can understate that order's stability and its ordering temperature.", "The Curie–Weiss temperature is much rougher than an ordering temperature, and can have the wrong sign where couplings compete.", "With the same couplings, quantum spins S would have mean-field and Curie–Weiss temperatures (S + 1)/S times as large as these classical ones.", "With a U the couplings and magnons may still be too strong. Classical spins order too low, which can hide that in the temperature.", "The remaining notes are on the crystal's structure and ground state.", "An order of f orbitals can distort a crystal far more here than it really does.", "r²SCAN+U can choose the wrong magnetic order, or give one to a crystal that really has none."], "caution": "Some of these results are doubtful; see the notes after them.", "values": {"curie_temperature_K": null}, "structure": {"cell": {"a": 7.489, "c": 14.676}, "sites": [["Rb", "2b", 0, 0, 0], ["Na", "2c", "1/3", "2/3", 0.25], ["Pu", "2d", "2/3", "1/3", 0.25], ["Br", "12i", 0.0194, 0.3759, 0.6416]], "relaxed_in": "r²SCAN+U (U = 1 eV on Pu)", "starting_structure": "a calculated one from the Alexandria database"}, "ground_state": {"method": "r²SCAN+U", "program": "dft", "energy_above_hull_meV_per_atom": 14, "magnetic_order": "ferromagnetic", "kind_of_order_is_decided_in_this_method": false}, "notes_on_the_results": {"notes": ["Because of the f moments of Pu, none of the figures below is given as a value.", "They are fitted to E = −Σ J e·e over pairs of unit vectors, so a positive J favours parallel spins. There are 2 couplings, out to 8.5 Å, which take in those of longer bonds. The fit misses the energies by 0.00 meV per spin, where those energies span 0.21 meV per spin. The spins are Pu 4.0 μB, by the orders' net moments. Spin–orbit coupling is left out, and the functional describes the f moments of Pu badly, so what follows may be far from the truth.", "The chief couplings in meV, each with the first atom's number of such neighbours: Pu–Pu +0.05 (6 at 7.49 Å), 0.00 (6 at 8.52 Å).", "All of one atom's couplings add up to: Pu +0.27 meV.", "Cooled in UppASD, the model ends in another collinear order, 0.03 meV per spin below this order. That gain is 15.6% of the cooled state's energy. In that state the Pu–Pu pairs at 8.52 Å that are parallel in this order have a mean cosine of −1.00.", "In a classical Monte Carlo (UppASD) the cooled state orders at 0.83 K, against 1.2 K in mean field. That state isn't the collinear order that was calculated. The Curie–Weiss temperature is +1.0 K for these classical spins.", "The remaining notes are on the crystal's structure and ground state.", "The ground state's moments on plutonium are the spins alone, without the orbital moments that spin–orbit coupling brings. The real moments on plutonium, and their order, may be quite different, or they may vanish.", "The magnetic order is undecided, since the lowest states are too close to rank with confidence. The spins lie 7.4 Å or more apart and hardly couple, so they would be paramagnetic at all but the lowest temperatures.", "An order of the f orbitals strains the crystal by up to 1.3% and shifts atoms by up to 0.06 Å, which is averaged out in the structure that is given."]}, "run_times": {"this_property": ["r²SCAN+U single point, 2 runs (18 atoms, 18 k-points, spin-polarised): 2.6 to 3.9 min each on 4 vCPUs (Intel Xeon).", "r²SCAN+U single point, 7 runs (36 atoms, spin-polarised): from 50 s to 2.8 min (both of those: 12 k-points) on 16 vCPUs (Intel Xeon), summing to 12 min.", "UppASD, classical Heisenberg Monte Carlo temperature scan with the model's ground state (2 spins and 12 couplings per cell, supercells of some thousands of spins): 24 s on 16 vCPUs (AMD EPYC).", "Together these used 3.7 vCPU-hours."]}}